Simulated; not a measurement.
{"material": "PtSn₂ on AlGaAs₂(110)", "family": "metallic compounds on III–V and II–VI semiconductors", "design": {"semiconductor": "AlGaAs2", "face": "(110)", "contact": "PtSn2"}, "name": "PtSn₂ on AlGaAs₂(110)", "semiconductor": "AlGaAs2", "semiconductor_face": "(110)", "contact": "PtSn2", "contact_structure": "relaxed from COD 1539835", "contact_space_group": "Fm-3m", "spin": "none, so any magnetic order is left out", "terminating_element": null, "segregated_element": null, "method": "Periodic cells of alternating semiconductor and contact, each with two interfaces and its own orientation of the contact, which takes the strain. The learned potential PET-MAD chose each cell's endings and arrangement. Our DFT code then relaxed all but the semiconductor's middle in r²SCAN (PAW, 480 eV). A barrier joins r²SCAN's Fermi level to the bulk's HSE06 band edges through the electrostatic potential in that middle, with spin–orbit coupling in the valence edge. It and the interface energy are means of the cell's two interfaces. The interface energy is against the bulk semiconductor and the strained contact, whose strain energy is the learned potential's, at the chemical potentials given, which are in the middle of any range that is left free, and against the pure element for any added atoms. That with no reservoir has each cell at the potentials that favour it least, of those that the two crystals allow with the difference between the two mixed elements held as given. A relaxation has settled once its forces are under 0.12 eV/Å and the next step promises under 0.03 eV, or once they are under 0.35 eV/Å and two steps have gained under 0.03 eV.", "check_against_measurements": {"summary": "This method failed its comparison with measurements on such contacts. Against 47 published barriers of cleanly laid contacts on III–V crystals, nearly all pure metals and two on an antimony-covered face, it was 0.30 eV off (root mean square), and 0.19 eV too low on average. The difference between two contacts on one crystal was 0.22 eV off, which is worse than the 0.17 eV of predicting none, though the difference between two semiconductors under one metal did beat that. These compounds, the ordered alloys and interface energies are unchecked. So these values are this method's, and aren't known to be a real contact's.", "properties": {}}, "notes": ["arsenic's chemical potential is against its layers as r²SCAN relaxed them, which lie much further apart than in grey arsenic", "every interface is clean and at 0 K; the search lets the outer 3 to 4 Å of each crystal mix, which for a reactive metal can take up most or all of the contact, as that may be only 11 Å thick", "the search is short and can miss the lowest arrangement, and the barriers have no image lowering or band bending", "the k-mesh is shifted to leave out the zone's centre, so states at a band's very edge aren't sampled; a negative barrier means that the Fermi level lies in the band, and its size is rough", "VASP supplied the band edges' small steps from the k-mesh to the true extrema, and the spin–orbit shift", "the two mixed elements' chemical potentials differ as the energies of formation of AlAs and GaAs do, or as nearly as the contact allows", "AlGaAs₂ is an ordered crystal, which stands for the alloy with equal parts", "a parent compound's calculated gap is 0.2 to 0.4 eV too narrow, so this crystal's is probably narrower than the real alloy's"], "caution": "Some of these results are doubtful; see the notes after them.", "electron_barrier_eV": 0.99, "hole_barrier_eV": 0.75, "hse06_band_gap_eV": 1.74, "interface_energy_J_per_m2": 0.8, "interface_energy_with_no_reservoir_J_per_m2": 0.89, "values_are": "means over the cells", "cells_without_a_result": 0, "barrier_standard_error_eV": 0.1, "barrier_standard_error_is": "from the 0.14 eV by which such a contact's cells usually scatter", "chemical_potentials_against_the_elements_eV": {"Al": -0.79, "Ga": -0.45, "As": -0.45, "Pt": -0.78, "Sn": -0.39}, "cells": [{"contact_face": "(110)", "contact_strains_percent": [1.2, 1.0], "area_angstrom2": 91.0, "formula": "Al27As56Ga28Pt18Sn34", "electron_barrier_eV": 0.98, "hole_barrier_eV": 0.76, "interface_energy_J_per_m2": 0.79, "rough_electron_barriers_at_the_semiconductors_upper_and_lower_faces_from_the_field_in_its_middle_eV": [0.88, 1.08], "k_mesh": [4, 2, 1], "largest_force_eV_per_angstrom": 0.056, "relaxation_settled": true, "thickest_mixed_layer_angstrom": 2.2, "contact_atoms": 52, "contact_atoms_over_3.6_angstrom_from_the_semiconductors": 33, "structure_from_the_learned_potential": {"lattice_angstrom": [[8.029, 0.0, 0.0], [0.0, 11.333, 0.0], [-0.081, 0.82, 41.362]], "species": ["Sn", "Pt", "Pt", "Pt", "Sn", "Sn", "Sn", "Sn", "Sn", "Sn", "Pt", "Sn", "Pt", "Pt", "Sn", "Sn", "Sn", "As", "Al", "As", "Al", "Al", "As", "As", "As", "As", "Ga", "Ga", "As", "As", "Ga", "Ga", "Al", "Al", "Al", "Al", "As", "As", "As", "As", "Ga", "As", "Ga", "As", "Ga", "As", "Ga", "As", "Al", "Al", "Al", "Al", "As", "As", "As", "As", "Ga", "As", "Ga", "As", "Ga", "As", "Ga", "As", "Al", "Al", "Al", "Al", "As", "As", "As", "As", "Ga", "As", "Ga", "As", "Ga", "As", "Ga", "As", "Al", "Al", "Al", "Al", "As", "As", "As", "As", "Ga", "As", "Ga", "As", "Ga", "As", "Ga", "As", "As", "As", "As", "As", "Al", "Al", "Al", "Al", "Ga", "Ga", "Ga", "Ga", "As", "As", "As", "As", "Al", "As", "As", "Al", "As", "As", "Al", "Al", "As", "Ga", "Ga", "As", "Ga", "As", "As", "Sn", "Sn", "Pt", "Sn", "Sn", "Sn", "Pt", "Pt", "Ga", "Pt", "Pt", "Sn", "Pt", "Sn", "Sn", "Sn", "Sn", "Sn", "Sn", "Sn", "Sn", "Sn", "Sn", "Sn", "Pt", "Pt", "Pt", "Sn", "Sn", "Sn", "Sn", "Sn", "Sn", "Pt", "Pt", "Pt"], "cartesian_positions_angstrom": [[1.61, 7.2, -16.509], [4.286, 0.746, -16.216], [1.805, 4.524, -16.196], [7.034, 8.238, -16.211], [4.372, 9.283, -16.133], [6.957, 11.335, -15.988], [1.648, 1.8, -15.964], [7.145, 5.266, -15.981], [4.409, 3.558, -15.894], [0.735, 9.395, -14.508], [2.925, 7.938, -14.277], [5.541, 7.106, -14.06], [5.888, 4.393, -13.758], [0.714, 0.643, -13.705], [3.581, 0.609, -13.639], [2.14, 5.475, -13.674], [6.394, 1.886, -12.965], [8.02, 4.492, -12.32], [1.676, 2.503, -12.201], [3.868, 4.11, -12.216], [6.173, 8.64, -11.964], [2.131, 8.476, -11.95], [4.088, 9.942, -11.936], [0.176, 10.076, -11.896], [6.058, 1.506, -10.169], [5.993, 7.069, -10.072], [3.99, 5.571, -10.156], [7.989, 5.639, -10.104], [2.0, 7.022, -10.016], [2.01, 1.471, -9.978], [4.055, 11.418, -9.959], [8.027, 11.442, -9.816], [6.034, 2.837, -8.072], [5.99, 8.46, -8.04], [2.021, 8.486, -8.034], [2.022, 2.881, -8.003], [4.04, 4.259, -8.053], [8.027, 4.258, -8.055], [4.018, 9.916, -8.019], [8.012, 9.854, -7.983], [8.029, 0.0, -6.022], [6.022, 7.089, -6.022], [8.029, 5.667, -6.022], [6.022, 1.422, -6.022], [4.015, 0.0, -6.022], [2.007, 7.089, -6.022], [4.015, 5.667, -6.022], [2.007, 1.422, -6.022], [6.022, 8.5, -4.015], [6.022, 2.833, -4.015], [2.007, 8.5, -4.015], [2.007, 2.833, -4.015], [8.029, 9.911, -4.015], [8.029, 4.245, -4.015], [4.015, 9.911, -4.015], [4.015, 4.245, -4.015], [8.029, 0.0, -2.007], [6.022, 7.089, -2.007], [8.029, 5.667, -2.007], [6.022, 1.422, -2.007], [4.015, 0.0, -2.007], [2.007, 7.089, -2.007], [4.015, 5.667, -2.007], [2.007, 1.422, -2.007], [6.022, 8.5, 0.0], [6.022, 2.833, 0.0], [2.007, 8.5, 0.0], [2.007, 2.833, 0.0], [8.029, 9.911, 0.0], [8.029, 4.245, 0.0], [4.015, 9.911, 0.0], [4.015, 4.245, 0.0], [8.029, 0.0, 2.007], [6.022, 7.089, 2.007], [8.029, 5.667, 2.007], [6.022, 1.422, 2.007], [4.015, 0.0, 2.007], [2.007, 7.089, 2.007], [4.015, 5.667, 2.007], [2.007, 1.422, 2.007], [6.022, 8.5, 4.015], [6.022, 2.833, 4.015], [2.007, 8.5, 4.015], [2.007, 2.833, 4.015], [8.029, 9.911, 4.015], [8.029, 4.245, 4.015], [4.015, 9.911, 4.015], [4.015, 4.245, 4.015], [8.029, 0.0, 6.022], [6.022, 7.089, 6.022], [8.029, 5.667, 6.022], [6.022, 1.422, 6.022], [4.015, 0.0, 6.022], [2.007, 7.089, 6.022], [4.015, 5.667, 6.022], [2.007, 1.422, 6.022], [4.009, 4.229, 8.023], [4.015, 9.902, 8.022], [-0.001, 4.235, 8.039], [8.021, 9.913, 8.04], [1.998, 8.497, 8.018], [2.005, 2.829, 8.028], [6.021, 2.837, 8.031], [6.019, 8.484, 8.04], [4.048, 11.357, 9.994], [-0.004, 11.393, 10.006], [3.985, 5.611, 10.046], [8.015, 5.628, 10.066], [1.991, 7.053, 10.009], [5.995, 7.026, 10.044], [2.031, 1.439, 10.061], [6.026, 1.471, 10.081], [2.015, 8.587, 11.896], [4.053, 9.896, 11.961], [7.998, 9.914, 11.965], [6.06, 8.46, 12.009], [3.985, 4.252, 12.127], [7.996, 4.224, 12.127], [1.948, 2.812, 12.101], [5.968, 2.825, 12.149], [2.21, 7.195, 13.872], [3.932, 11.338, 13.912], [4.244, 5.819, 14.04], [1.772, 1.222, 14.044], [0.288, 5.646, 14.1], [6.296, 7.239, 14.172], [5.83, 1.557, 14.282], [7.65, 10.928, 14.413], [4.12, 4.378, 16.252], [6.949, 8.955, 16.149], [4.431, 10.105, 16.214], [1.514, 8.084, 16.27], [1.557, 2.602, 16.315], [4.233, 1.653, 16.301], [1.313, 5.272, 16.438], [7.088, 6.353, 16.614], [2.939, 9.122, 18.338], [5.603, 5.312, 18.408], [0.128, 10.202, 18.282], [0.356, 1.595, 18.55], [5.741, 2.392, 18.345], [2.924, 6.248, 18.453], [2.948, 0.594, 18.415], [5.584, 8.139, 18.421], [0.161, 4.348, 18.687], [6.976, 0.659, 20.74], [1.572, 8.238, 20.615], [4.352, 4.354, 20.68], [4.312, 10.096, 20.631], [6.983, 6.339, 20.752], [1.69, 2.527, 20.787], [6.949, 9.165, 20.642], [1.656, 5.381, 20.749], [4.328, 1.563, 20.666], [2.901, 0.615, 22.962], [5.602, 8.17, 22.968], [0.317, 4.388, 22.986], [0.227, 10.146, 22.942], [3.093, 6.228, 22.927], [5.608, 2.561, 22.992], [2.963, 9.151, 22.834], [5.705, 5.34, 23.028], [0.251, 1.605, 23.051]]}, "structure_relaxed_in_r2scan": {"lattice_angstrom": [[8.029, 0.0, 0.0], [0.0, 11.333, 0.0], [-0.083, 0.788, 41.409]], "species": ["Sn", "Pt", "Pt", "Pt", "Sn", "Sn", "Sn", "Sn", "Sn", "Sn", "Pt", "Sn", "Pt", "Pt", "Sn", "Sn", "Sn", "As", "Al", "As", "Al", "Al", "As", "As", "As", "As", "Ga", "Ga", "As", "As", "Ga", "Ga", "Al", "Al", "Al", "Al", "As", "As", "As", "As", "Ga", "As", "Ga", "As", "Ga", "As", "Ga", "As", "Al", "Al", "Al", "Al", "As", "As", "As", "As", "Ga", "As", "Ga", "As", "Ga", "As", "Ga", "As", "Al", "Al", "Al", "Al", "As", "As", "As", "As", "Ga", "As", "Ga", "As", "Ga", "As", "Ga", "As", "Al", "Al", "Al", "Al", "As", "As", "As", "As", "Ga", "As", "Ga", "As", "Ga", "As", "Ga", "As", "As", "As", "As", "As", "Al", "Al", "Al", "Al", "Ga", "Ga", "Ga", "Ga", "As", "As", "As", "As", "Al", "As", "As", "Al", "As", "As", "Al", "Al", "As", "Ga", "Ga", "As", "Ga", "As", "As", "Sn", "Sn", "Pt", "Sn", "Sn", "Sn", "Pt", "Pt", "Ga", "Pt", "Pt", "Sn", "Pt", "Sn", "Sn", "Sn", "Sn", "Sn", "Sn", "Sn", "Sn", "Sn", "Sn", "Sn", "Pt", "Pt", "Pt", "Sn", "Sn", "Sn", "Sn", "Sn", "Sn", "Pt", "Pt", "Pt"], "cartesian_positions_angstrom": [[1.618, 7.236, -16.509], [4.285, 0.778, -16.22], [1.795, 4.538, -16.223], [7.035, 8.291, -16.24], [4.35, 9.317, -16.128], [6.965, 11.29, -16.042], [1.634, 1.787, -15.973], [7.125, 5.268, -16.001], [4.408, 3.585, -15.893], [0.713, 9.416, -14.474], [2.923, 7.981, -14.261], [5.55, 7.117, -14.089], [5.9, 4.4, -13.774], [0.723, 0.669, -13.709], [3.574, 0.608, -13.631], [2.167, 5.494, -13.701], [6.427, 1.918, -12.967], [8.048, 4.505, -12.33], [1.694, 2.509, -12.209], [3.853, 4.142, -12.212], [6.166, 8.612, -11.951], [2.102, 8.449, -11.945], [4.073, 9.914, -11.951], [0.157, 10.029, -11.852], [6.054, 1.502, -10.165], [5.99, 7.054, -10.056], [3.986, 5.564, -10.147], [7.996, 5.634, -10.11], [2.003, 7.018, -9.999], [2.007, 1.464, -9.988], [4.046, 11.4, -9.974], [8.024, 11.442, -9.815], [6.034, 2.834, -8.07], [5.996, 8.463, -8.04], [2.019, 8.491, -8.033], [2.021, 2.877, -8.008], [4.04, 4.258, -8.044], [8.026, 4.258, -8.05], [4.018, 9.918, -8.019], [8.014, 9.863, -7.98], [8.029, 0.0, -6.022], [6.022, 7.089, -6.022], [8.029, 5.667, -6.022], [6.022, 1.422, -6.022], [4.015, 0.0, -6.022], [2.007, 7.089, -6.022], [4.015, 5.667, -6.022], [2.007, 1.422, -6.022], [6.022, 8.5, -4.015], [6.022, 2.833, -4.015], [2.007, 8.5, -4.015], [2.007, 2.833, -4.015], [8.029, 9.911, -4.015], [8.029, 4.245, -4.015], [4.015, 9.911, -4.015], [4.015, 4.245, -4.015], [8.029, 0.0, -2.007], [6.022, 7.089, -2.007], [8.029, 5.667, -2.007], [6.022, 1.422, -2.007], [4.015, 0.0, -2.007], [2.007, 7.089, -2.007], [4.015, 5.667, -2.007], [2.007, 1.422, -2.007], [6.022, 8.5, 0.0], [6.022, 2.833, 0.0], [2.007, 8.5, 0.0], [2.007, 2.833, 0.0], [8.029, 9.911, 0.0], [8.029, 4.245, 0.0], [4.015, 9.911, 0.0], [4.015, 4.245, 0.0], [8.029, 0.0, 2.007], [6.022, 7.089, 2.007], [8.029, 5.667, 2.007], [6.022, 1.422, 2.007], [4.015, 0.0, 2.007], [2.007, 7.089, 2.007], [4.015, 5.667, 2.007], [2.007, 1.422, 2.007], [6.022, 8.5, 4.015], [6.022, 2.833, 4.015], [2.007, 8.5, 4.015], [2.007, 2.833, 4.015], [8.029, 9.911, 4.015], [8.029, 4.245, 4.015], [4.015, 9.911, 4.015], [4.015, 4.245, 4.015], [8.029, 0.0, 6.022], [6.022, 7.089, 6.022], [8.029, 5.667, 6.022], [6.022, 1.422, 6.022], [4.015, 0.0, 6.022], [2.007, 7.089, 6.022], [4.015, 5.667, 6.022], [2.007, 1.422, 6.022], [4.005, 4.237, 8.02], [4.011, 9.909, 8.015], [-0.004, 4.244, 8.034], [8.016, 9.924, 8.039], [1.992, 8.501, 8.021], [2.001, 2.833, 8.029], [6.019, 2.84, 8.033], [6.015, 8.488, 8.042], [4.041, 11.363, 9.987], [-0.012, 11.4, 10.012], [3.97, 5.613, 10.049], [8.004, 5.629, 10.068], [1.975, 7.052, 10.001], [5.983, 7.022, 10.035], [2.025, 1.442, 10.054], [6.016, 1.476, 10.075], [1.997, 8.579, 11.902], [4.033, 9.896, 11.929], [7.98, 9.915, 11.951], [6.041, 8.468, 11.995], [3.97, 4.26, 12.113], [7.982, 4.223, 12.111], [1.937, 2.802, 12.11], [5.95, 2.823, 12.156], [2.192, 7.179, 13.869], [3.872, 11.28, 13.931], [4.249, 5.832, 14.036], [1.736, 1.201, 14.024], [0.252, 5.623, 14.111], [6.302, 7.252, 14.145], [5.751, 1.544, 14.256], [7.595, 10.943, 14.399], [4.137, 4.382, 16.243], [6.971, 8.966, 16.156], [4.491, 10.167, 16.247], [1.507, 8.105, 16.248], [1.612, 2.58, 16.298], [4.294, 1.674, 16.394], [1.314, 5.262, 16.424], [7.078, 6.35, 16.586], [2.932, 9.109, 18.335], [5.629, 5.298, 18.398], [0.152, 10.199, 18.281], [0.373, 1.603, 18.545], [5.763, 2.418, 18.412], [2.924, 6.257, 18.423], [2.97, 0.595, 18.443], [5.597, 8.147, 18.418], [0.202, 4.365, 18.686], [6.989, 0.662, 20.762], [1.589, 8.237, 20.61], [4.363, 4.36, 20.678], [4.325, 10.075, 20.628], [6.994, 6.346, 20.753], [1.69, 2.516, 20.802], [6.962, 9.157, 20.655], [1.69, 5.385, 20.748], [4.34, 1.563, 20.708], [2.923, 0.61, 22.993], [5.618, 8.168, 22.994], [0.332, 4.405, 22.991], [0.236, 10.142, 22.958], [3.087, 6.234, 22.941], [5.602, 2.568, 23.041], [2.983, 9.153, 22.848], [5.697, 5.339, 23.027], [0.263, 1.62, 23.06]]}}, {"contact_face": "(111)", "contact_strains_percent": [1.2, -1.1], "area_angstrom2": 91.0, "formula": "Al28As52Ga24Pt20Sn38", "electron_barrier_eV": 1.0, "hole_barrier_eV": 0.74, "interface_energy_J_per_m2": 0.82, "rough_electron_barriers_at_the_semiconductors_upper_and_lower_faces_from_the_field_in_its_middle_eV": [0.93, 1.06], "k_mesh": [4, 2, 1], "largest_force_eV_per_angstrom": 0.073, "relaxation_settled": true, "thickest_mixed_layer_angstrom": 1.6, "contact_atoms": 58, "contact_atoms_over_3.6_angstrom_from_the_semiconductors": 39, "structure_from_the_learned_potential": {"lattice_angstrom": [[-8.029, 0.0, 0.0], [-4.015, -11.333, 0.0], [2.921, 0.09, 40.871]], "species": ["Sn", "Sn", "Sn", "Sn", "Sn", "Pt", "Pt", "Pt", "Pt", "Pt", "Sn", "Sn", "Sn", "Sn", "Sn", "Al", "Al", "Al", "As", "As", "Al", "As", "As", "As", "As", "As", "As", "Ga", "Ga", "Ga", "Ga", "Al", "Al", "Al", "Al", "As", "As", "As", "As", "Ga", "As", "Ga", "As", "Ga", "As", "Ga", "As", "Al", "Al", "Al", "Al", "As", "As", "As", "As", "Ga", "As", "Ga", "As", "Ga", "As", "Ga", "As", "Al", "Al", "Al", "Al", "As", "As", "As", "As", "Ga", "As", "Ga", "As", "Ga", "As", "Ga", "As", "Al", "Al", "Al", "Al", "As", "As", "As", "As", "Ga", "As", "Ga", "As", "Ga", "As", "Ga", "As", "As", "As", "As", "As", "Al", "Al", "Al", "Al", "Ga", "Ga", "Ga", "As", "As", "As", "Ga", "As", "As", "As", "Al", "As", "Al", "As", "Sn", "Al", "Sn", "Al", "Sn", "Pt", "Pt", "Pt", "Pt", "Pt", "Sn", "Sn", "Sn", "Sn", "Sn", "Sn", "Sn", "Sn", "Sn", "Sn", "Pt", "Pt", "Pt", "Pt", "Pt", "Sn", "Sn", "Sn", "Sn", "Sn", "Sn", "Sn", "Sn", "Sn", "Sn", "Pt", "Pt", "Pt", "Pt", "Pt", "Sn", "Sn", "Sn", "Sn", "Sn"], "cartesian_positions_angstrom": [[-7.41, -10.781, -16.215], [-3.458, -8.711, -16.165], [-3.152, -4.135, -16.13], [-7.322, -6.478, -16.005], [-7.512, -2.087, -16.039], [-10.174, -11.019, -15.495], [-10.01, -6.508, -15.418], [-2.115, -1.717, -15.523], [-6.041, -8.716, -14.86], [-6.126, -4.1, -14.718], [-4.653, -1.722, -14.555], [-8.892, -8.848, -14.324], [-4.534, -6.306, -14.28], [-0.615, 0.22, -14.25], [-8.639, -4.885, -13.647], [-6.139, -3.11, -12.323], [-6.054, -8.431, -12.327], [-1.875, -2.94, -12.047], [-8.003, -1.385, -12.086], [-4.045, -1.747, -11.969], [-9.885, -8.334, -11.862], [-7.941, -6.857, -11.873], [-3.991, -7.154, -11.837], [-6.056, -9.909, -10.243], [-6.051, -4.204, -10.066], [-10.002, -9.959, -10.057], [-1.976, -4.253, -9.96], [-3.994, -0.064, -10.106], [-8.045, 0.01, -10.086], [-4.031, -5.598, -9.947], [-7.991, -5.63, -9.816], [-6.022, -8.569, -8.108], [-6.022, -2.802, -8.047], [-10.042, -8.527, -8.038], [-2.002, -2.806, -8.006], [-8.033, -1.387, -8.046], [-4.006, -1.41, -8.036], [-4.03, -7.119, -8.019], [-8.018, -7.157, -7.952], [-8.029, -5.667, -6.022], [-10.037, -9.911, -6.022], [-4.015, -5.667, -6.022], [-6.022, -9.911, -6.022], [-4.015, 0.0, -6.022], [-6.022, -4.245, -6.022], [0.0, 0.0, -6.022], [-2.007, -4.245, -6.022], [-10.037, -8.5, -4.015], [-6.022, -8.5, -4.015], [-6.022, -2.833, -4.015], [-2.007, -2.833, -4.015], [-8.029, -7.089, -4.015], [-4.015, -7.089, -4.015], [-4.015, -1.422, -4.015], [-8.029, -1.422, -4.015], [-8.029, -5.667, -2.007], [-10.037, -9.911, -2.007], [-4.015, -5.667, -2.007], [-6.022, -9.911, -2.007], [-4.015, 0.0, -2.007], [-6.022, -4.245, -2.007], [0.0, 0.0, -2.007], [-2.007, -4.245, -2.007], [-10.037, -8.5, 0.0], [-6.022, -8.5, 0.0], [-6.022, -2.833, 0.0], [-2.007, -2.833, 0.0], [-8.029, -7.089, 0.0], [-4.015, -7.089, 0.0], [-4.015, -1.422, 0.0], [-8.029, -1.422, 0.0], [-8.029, -5.667, 2.007], [-10.037, -9.911, 2.007], [-4.015, -5.667, 2.007], [-6.022, -9.911, 2.007], [-4.015, 0.0, 2.007], [-6.022, -4.245, 2.007], [0.0, 0.0, 2.007], [-2.007, -4.245, 2.007], [-10.037, -8.5, 4.015], [-6.022, -8.5, 4.015], [-6.022, -2.833, 4.015], [-2.007, -2.833, 4.015], [-8.029, -7.089, 4.015], [-4.015, -7.089, 4.015], [-4.015, -1.422, 4.015], [-8.029, -1.422, 4.015], [-8.029, -5.667, 6.022], [-10.037, -9.911, 6.022], [-4.015, -5.667, 6.022], [-6.022, -9.911, 6.022], [-4.015, 0.0, 6.022], [-6.022, -4.245, 6.022], [0.0, 0.0, 6.022], [-2.007, -4.245, 6.022], [-4.036, -1.516, 7.98], [-4.028, -7.074, 7.988], [-8.034, -1.478, 8.006], [-8.014, -7.013, 8.11], [-6.043, -8.455, 7.987], [-10.013, -8.45, 8.028], [-2.014, -2.893, 8.06], [-6.046, -2.894, 8.086], [-8.004, 0.05, 9.9], [-3.95, -0.111, 9.942], [-4.122, -5.621, 9.952], [-6.041, -9.983, 9.88], [-9.953, -9.982, 9.981], [-2.059, -4.302, 10.103], [-7.991, -5.632, 10.21], [-6.022, -4.096, 10.283], [-4.324, -7.4, 11.602], [-8.186, -1.336, 11.976], [-6.292, -9.087, 12.118], [-3.82, -1.077, 12.184], [-2.263, -2.992, 12.172], [-7.853, -7.161, 12.231], [-10.105, -8.61, 12.247], [-5.939, -2.342, 12.207], [-8.278, -4.198, 13.72], [-4.369, -10.929, 13.822], [-4.326, -6.328, 13.933], [-6.869, -10.77, 13.959], [-7.127, -1.79, 14.46], [-2.814, -4.14, 14.5], [-7.03, -6.355, 14.554], [-11.16, -8.89, 14.65], [-9.48, -10.974, 15.008], [-5.482, -3.838, 15.29], [-1.821, -1.741, 15.296], [-5.841, -8.705, 15.335], [-9.632, -6.625, 15.401], [-7.013, -6.313, 17.245], [-2.96, -4.143, 17.24], [-7.08, -1.767, 17.181], [-7.133, -10.93, 17.155], [-11.109, -8.731, 17.309], [-5.761, -8.65, 18.15], [-9.706, -6.403, 18.188], [-5.68, -4.06, 18.117], [-1.712, -1.835, 18.146], [-9.716, -10.933, 18.166], [-8.345, -4.088, 19.078], [-4.362, -1.851, 19.104], [-4.412, -10.923, 19.088], [-8.39, -8.647, 19.08], [-4.355, -6.373, 19.088], [-5.754, -8.606, 20.949], [-9.76, -6.339, 20.97], [-5.698, -4.128, 20.956], [-1.756, -1.872, 20.96], [-9.768, -10.914, 20.934], [-4.42, -10.872, 21.856], [-8.444, -8.641, 21.859], [-4.363, -6.351, 21.95], [-8.4, -4.101, 21.882], [-4.383, -1.9, 21.931], [-7.061, -6.389, 22.759], [-3.004, -4.117, 23.057], [-7.069, -1.809, 22.682], [-7.115, -10.931, 22.721], [-11.082, -8.609, 22.852]]}, "structure_relaxed_in_r2scan": {"lattice_angstrom": [[-8.029, 0.0, 0.0], [-4.015, -11.333, 0.0], [2.945, 0.118, 40.851]], "species": ["Sn", "Sn", "Sn", "Sn", "Sn", "Pt", "Pt", "Pt", "Pt", "Pt", "Sn", "Sn", "Sn", "Sn", "Sn", "Al", "Al", "Al", "As", "As", "Al", "As", "As", "As", "As", "As", "As", "Ga", "Ga", "Ga", "Ga", "Al", "Al", "Al", "Al", "As", "As", "As", "As", "Ga", "As", "Ga", "As", "Ga", "As", "Ga", "As", "Al", "Al", "Al", "Al", "As", "As", "As", "As", "Ga", "As", "Ga", "As", "Ga", "As", "Ga", "As", "Al", "Al", "Al", "Al", "As", "As", "As", "As", "Ga", "As", "Ga", "As", "Ga", "As", "Ga", "As", "Al", "Al", "Al", "Al", "As", "As", "As", "As", "Ga", "As", "Ga", "As", "Ga", "As", "Ga", "As", "As", "As", "As", "As", "Al", "Al", "Al", "Al", "Ga", "Ga", "Ga", "As", "As", "As", "Ga", "As", "As", "As", "Al", "As", "Al", "As", "Sn", "Al", "Sn", "Al", "Sn", "Pt", "Pt", "Pt", "Pt", "Pt", "Sn", "Sn", "Sn", "Sn", "Sn", "Sn", "Sn", "Sn", "Sn", "Sn", "Pt", "Pt", "Pt", "Pt", "Pt", "Sn", "Sn", "Sn", "Sn", "Sn", "Sn", "Sn", "Sn", "Sn", "Sn", "Pt", "Pt", "Pt", "Pt", "Pt", "Sn", "Sn", "Sn", "Sn", "Sn"], "cartesian_positions_angstrom": [[-7.414, -10.825, -16.22], [-3.454, -8.72, -16.154], [-3.19, -4.149, -16.12], [-7.334, -6.461, -16.004], [-7.505, -2.09, -16.043], [-10.164, -11.033, -15.506], [-10.011, -6.515, -15.427], [-2.103, -1.742, -15.504], [-6.064, -8.699, -14.879], [-6.143, -4.118, -14.729], [-4.655, -1.746, -14.537], [-8.868, -8.881, -14.344], [-4.544, -6.324, -14.269], [-0.618, 0.214, -14.241], [-8.651, -4.901, -13.642], [-6.138, -3.126, -12.34], [-6.071, -8.424, -12.352], [-1.857, -2.946, -12.04], [-7.994, -1.39, -12.078], [-4.034, -1.758, -11.962], [-9.88, -8.328, -11.883], [-7.947, -6.844, -11.848], [-4.0, -7.155, -11.828], [-6.062, -9.894, -10.247], [-6.045, -4.195, -10.062], [-10.004, -9.955, -10.069], [-1.981, -4.241, -9.95], [-3.99, -0.057, -10.11], [-8.052, 0.022, -10.088], [-4.027, -5.595, -9.948], [-7.992, -5.611, -9.804], [-6.02, -8.561, -8.109], [-6.017, -2.791, -8.046], [-10.039, -8.528, -8.045], [-2.005, -2.794, -8.002], [-8.032, -1.377, -8.047], [-4.007, -1.394, -8.034], [-4.025, -7.11, -8.019], [-8.018, -7.148, -7.95], [-8.029, -5.667, -6.022], [-10.037, -9.911, -6.022], [-4.015, -5.667, -6.022], [-6.022, -9.911, -6.022], [-4.015, 0.0, -6.022], [-6.022, -4.245, -6.022], [0.0, 0.0, -6.022], [-2.007, -4.245, -6.022], [-10.037, -8.5, -4.015], [-6.022, -8.5, -4.015], [-6.022, -2.833, -4.015], [-2.007, -2.833, -4.015], [-8.029, -7.089, -4.015], [-4.015, -7.089, -4.015], [-4.015, -1.422, -4.015], [-8.029, -1.422, -4.015], [-8.029, -5.667, -2.007], [-10.037, -9.911, -2.007], [-4.015, -5.667, -2.007], [-6.022, -9.911, -2.007], [-4.015, 0.0, -2.007], [-6.022, -4.245, -2.007], [0.0, 0.0, -2.007], [-2.007, -4.245, -2.007], [-10.037, -8.5, 0.0], [-6.022, -8.5, 0.0], [-6.022, -2.833, 0.0], [-2.007, -2.833, 0.0], [-8.029, -7.089, 0.0], [-4.015, -7.089, 0.0], [-4.015, -1.422, 0.0], [-8.029, -1.422, 0.0], [-8.029, -5.667, 2.007], [-10.037, -9.911, 2.007], [-4.015, -5.667, 2.007], [-6.022, -9.911, 2.007], [-4.015, 0.0, 2.007], [-6.022, -4.245, 2.007], [0.0, 0.0, 2.007], [-2.007, -4.245, 2.007], [-10.037, -8.5, 4.015], [-6.022, -8.5, 4.015], [-6.022, -2.833, 4.015], [-2.007, -2.833, 4.015], [-8.029, -7.089, 4.015], [-4.015, -7.089, 4.015], [-4.015, -1.422, 4.015], [-8.029, -1.422, 4.015], [-8.029, -5.667, 6.022], [-10.037, -9.911, 6.022], [-4.015, -5.667, 6.022], [-6.022, -9.911, 6.022], [-4.015, 0.0, 6.022], [-6.022, -4.245, 6.022], [0.0, 0.0, 6.022], [-2.007, -4.245, 6.022], [-4.037, -1.51, 7.97], [-4.031, -7.068, 7.992], [-8.046, -1.472, 7.997], [-8.024, -6.998, 8.102], [-6.052, -8.448, 7.988], [-10.016, -8.448, 8.028], [-2.023, -2.895, 8.065], [-6.051, -2.883, 8.087], [-8.033, 0.04, 9.906], [-3.964, -0.108, 9.931], [-4.134, -5.62, 9.968], [-6.066, -9.97, 9.876], [-9.974, -9.99, 9.95], [-2.074, -4.283, 10.117], [-8.005, -5.621, 10.208], [-6.033, -4.074, 10.284], [-4.347, -7.43, 11.603], [-8.204, -1.327, 11.973], [-6.358, -9.07, 12.121], [-3.84, -1.059, 12.178], [-2.28, -2.957, 12.196], [-7.887, -7.135, 12.196], [-10.113, -8.634, 12.236], [-5.956, -2.326, 12.23], [-8.249, -4.214, 13.69], [-4.34, -10.947, 13.826], [-4.314, -6.333, 13.924], [-6.842, -10.745, 13.962], [-7.097, -1.82, 14.49], [-2.783, -4.152, 14.489], [-7.024, -6.384, 14.566], [-11.129, -8.91, 14.669], [-9.471, -10.999, 15.094], [-5.5, -3.887, 15.303], [-1.794, -1.744, 15.322], [-5.806, -8.706, 15.338], [-9.624, -6.64, 15.407], [-7.0, -6.328, 17.238], [-2.919, -4.157, 17.226], [-7.071, -1.777, 17.197], [-7.093, -10.943, 17.148], [-11.078, -8.749, 17.309], [-5.734, -8.663, 18.143], [-9.701, -6.407, 18.191], [-5.672, -4.054, 18.104], [-1.696, -1.846, 18.161], [-9.69, -10.942, 18.169], [-8.346, -4.09, 19.102], [-4.353, -1.847, 19.112], [-4.39, -10.934, 19.1], [-8.38, -8.648, 19.086], [-4.347, -6.362, 19.09], [-5.736, -8.612, 20.95], [-9.754, -6.351, 20.97], [-5.681, -4.119, 20.972], [-1.755, -1.874, 20.958], [-9.751, -10.91, 20.934], [-4.416, -10.887, 21.852], [-8.434, -8.641, 21.858], [-4.351, -6.359, 21.937], [-8.426, -4.104, 21.891], [-4.381, -1.882, 21.923], [-7.068, -6.386, 22.752], [-3.013, -4.106, 23.064], [-7.077, -1.816, 22.692], [-7.119, -10.929, 22.713], [-11.08, -8.601, 22.908]]}}], "notes_on_the_results": {"notes": ["in all of its cells the two crystals have mixed, so the interface isn't abrupt: the barrier there is that of the mixed layer found, and not of the contact's own crystal and face, and the interface energy includes the heat of that reaction, as far as this thin cell and short search let it go", "the search could add or remove atoms at the chemical potentials given, as if from a reservoir, and the interface energy includes what that gained; had the two crystals been their only source, with pure elements left over or the alloy's proportions shifted, the same cells would give 0.89 J/m², or less if those elements reacted in turn"]}, "run_times": ["structure search with the learned potential PET-MAD, 2 runs (162 to 163 atoms): 629 to 816 s each on 16 vCPUs (AMD EPYC).", "r²SCAN relaxation in our DFT code, 2 runs (162 to 163 atoms): 223 to 268 s each on 16 vCPUs (AMD EPYC).", "r²SCAN single point in our DFT code (163 atoms): 211 s on 60 vCPUs (AMD EPYC).", "r²SCAN single point in our DFT code (162 atoms): 198 s on 60 vCPUs (AMD EPYC)."]}